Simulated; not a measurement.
{"formula": "KIO2F2", "space_group": "Pca2_1", "property": "relaxed structure and formation energy", "method": {"name": "r²SCAN", "program": "our DFT code", "known_error": "On oxides and halides in our tests, it missed measured formation enthalpies by 0.07 eV per atom and volumes by 1% on average. Its competing phases and elements may have used one too. Put on one zero, their energies agreed within 0.13 meV per atom in nine of ten, but about one magnetic run in fifty ended in another state."}, "notes": ["A learned potential took the relaxation's first steps, and DFT finished it. No distortion of lower symmetry was looked for, except any that an order of spins or orbitals brings, so the crystal may be unstable against one.", "The values with spin–orbit coupling rest on a further run, with no atom moved. All the others leave it out. In our tests on six compounds, our DFT code and VASP differed by 0.01 eV per atom on average in the coupling's effect on the formation energy.", "The hull is built from a list of measured and predicted phases of these elements, in the same method. Most of those were relaxed by a learned potential and then loosely by DFT, which in a few left the potential's cell as it was.", "A label such as O1 counts that element's sites, in the structure's order.", "The formation energy is relative to bcc K, solid I₂, O₂ molecules and F₂ molecules.", "The gap of a halide in r²SCAN is typically 25 to 35% too narrow, by our tests.", "With spin–orbit coupling a gap in r²SCAN is usually too narrow, so it needn't be nearer the real one than the gap without."], "values": {"formation_energy_eV_per_atom": -1.55, "energy_above_hull_meV_per_atom": 0, "cohesive_energy_eV_per_atom": 3.14, "band_gap_eV": 4.75, "gap_is_direct": false, "least_direct_gap_eV": 4.77, "density_g_per_cm3": 3.74, "volume_Å3_per_atom": 17.47, "magnetic_order": "none", "formation_energy_with_spin_orbit_eV_per_atom": -1.539, "band_gap_with_spin_orbit_eV": 4.51, "least_direct_gap_with_spin_orbit_eV": 4.55, "dimensions_of_bonding": 3, "is_polar": true, "nearest_neighbours_Å": {"I–O": 1.79, "I–F": 2.01, "K–F": 2.65}, "neighbours": {"K": "5 F at 2.65 to 3.01 Å and 4 O (3 at 2.72 to 2.84 and 1 at 3.34 Å) [1 more O at 3.99 Å]", "I": "2 O at 1.79 Å (101° apart) and 2 F at 2.01 and 2.05 Å", "O1": "1 I at 1.79 Å and 2 K at 2.72 and 3.34 Å", "O2": "1 I at 1.79 Å and 2 K at 2.80 and 2.84 Å", "F1": "1 I at 2.01 Å and 2 K at 2.86 and 2.95 Å", "F2": "1 I at 2.05 Å and 3 K (1 at 2.65, 1 at 2.86 and 1 at 3.01 Å)"}, "lowest_mixture_of_other_formulas": [{"formula": "KIOF4", "space_group": "P2_1/m", "share_of_atoms": 0.583, "formation_energy_eV_per_atom": -1.875, "structure_is_from": "our own calculations"}, {"formula": "KIO3", "space_group": "R3", "share_of_atoms": 0.417, "formation_energy_eV_per_atom": -0.994, "structure_is_from": "the Materials Project"}], "energy_above_that_mixture_meV_per_atom": -41}, "measured": ["Measured: formation enthalpy -876.5 kJ/mol (298 K, solution calorimetry).", "Measured: formation enthalpy -876.6 kJ/mol (single crystal, 298 K).", "Measured: volume 17.53 Å³/atom (diffraction)."], "structure": {"cell": {"a": 8.296, "b": 6.076, "c": 8.319}, "sites": [["K", "4a", 0.2108, 0.0374, 0], ["I", "4a", -0.003, 0.4319, 0.2838], ["O", "4a", 0.0433, 0.6527, 0.9853], ["O", "4a", 0.2002, 0.3386, 0.2606], ["F", "4a", 0.0692, 0.7278, 0.3635], ["F", "4a", 0.0794, 0.8706, 0.7069]], "relaxed_in": "r²SCAN", "before_relaxation": {"source": "a calculated one from the Materials Project", "space_group": "Pca2_1", "cell": {"a": 8.513, "b": 6.128, "c": 8.564}, "sites": [["K", "4a", 0.2132, 0.032, 0], ["I", "4a", 0.0037, 0.4363, 0.2836], ["O", "4a", 0.0342, 0.6498, 0.9816], ["O", "4a", 0.2032, 0.3418, 0.2572], ["F", "4a", 0.0736, 0.736, 0.3587], ["F", "4a", 0.0781, 0.8615, 0.7039]]}}, "notes_on_the_results": {"notes": ["Another structure of this formula, one from the Materials Project in space group Pca2_1 too but with its atoms arranged differently, lies 12 meV per atom above the crystal.", "No moments survive from a start with parallel spins.", "The band gap is indirect, from a point near k = (0.28, 0, 0) to the zone-boundary point k = (0, 0.5, 0). The least direct gap lies at a point near k = (0.17, 0.5, 0). Here k is in the reciprocal axes of the conventional cell."]}, "run_times": {"relaxation_and_ground_state": ["Our DFT code, r²SCAN single point, 2 runs (24 atoms): 18 s (16 k-points) and 35 s (24 k-points, spin-polarised) on 4 vCPUs (AMD EPYC).", "Our DFT code, r²SCAN single point (24 atoms, 96 k-points): 20 s on 16 vCPUs (AMD EPYC).", "Our DFT code, r²SCAN relaxation (24 atoms, 24 k-points, 9 steps): 22 s on 16 vCPUs (AMD EPYC).", "Our DFT code, r²SCAN single point with band energies, 2 runs (24 atoms, 24 k-points): 14 s (bands at 18 k-points) and 17 s (bands at 36 k-points) on 16 vCPUs (AMD EPYC).", "Our DFT code, r²SCAN+SOC single point with band energies, 2 runs (24 atoms, 16 k-points): 42 s (with a search for the band edges over many further k-points) and 47 s (bands at 14 k-points) on 16 vCPUs (AMD EPYC).", "Together these used 47 vCPU-minutes."]}}